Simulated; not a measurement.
{"formula": "Na3Ca2US6", "space_group": "C2/m", "property": "magnetic ground state among collinear orders", "method": {"name": "r²SCAN", "program": "dft", "known_error": "On compounds of Ce, Yb and the actinides in our tests, it told rightly whether a magnet has a net moment or is an antiferromagnet in 29 of 41, and gave moments to 30 of 43 that have no magnetic order. Its competing phases and elements may have used any of our builds. Put on one zero, their energies agreed within 0.13 meV per atom in nine of ten, but about one magnetic run in fifty ended in another state."}, "notes": ["The moments are spins alone, and a site's is that within a sphere whose radius is about 0.4 of its atom's shortest bond.", "A label such as S1 counts that element's sites, in the structure's order.", "The values with spin–orbit coupling rest on a further run, with no atom moved and the spins started along c. All the others leave it out. A small change in an actinide's spin doesn't show that the coupling matters little.", "A partly filled 5f shell has several states in r²SCAN, and a calculation can end in one that is up to 0.1 eV per atom above the lowest, with another gap and another ranking of the magnetic orders.", "The moments on uranium are the spins alone, without the orbital moment, which opposes the spin and is usually as large or larger. The real moments on uranium, and their order, may be quite different, or they may vanish.", "r²SCAN puts the filled 5f levels of uranium too high and the empty ones too low, so the real gap may be much wider than r²SCAN's.", "With spin–orbit coupling a gap in r²SCAN is usually too narrow, so it needn't be nearer the real one than the gap without."], "caution": "Some of these results are doubtful; see the notes after them.", "structure": {"cell": {"a": 6.953, "b": 12.045, "c": 6.979, "beta": 109.5}, "sites": [["Na", "2a", 0, 0, 0], ["Na", "4g", 0, 0.3317, 0], ["Ca", "4h", 0, 0.1667, 0.5], ["U", "2d", 0, 0.5, 0.5], ["S", "4i", 0.2634, 0, 0.7258], ["S", "8j", 0.2331, 0.3434, 0.7298]], "relaxed_in": "r²SCAN", "starting_structure": "a calculated one from the Alexandria database"}, "values": {"magnetic_order": "antiferromagnetic", "kind_of_order_is_decided_in_this_method": true, "net_moment_μB_per_formula_unit": 0.0, "site_moments_μB": {"U": [1.2, -1.2], "S1": [0.05, -0.05], "S2": [0.04, -0.04]}, "with_spin_orbit": {"sizes_of_spin_moments_μB": {"U": 1.1}}, "without_it_on_the_same_k_points": {"sizes_of_spin_moments_μB": {"U": 1.2}}, "list_of_orders": [{"order": "the ground state's order (spins opposed in none of the U–U pairs at 6.95 Å and all at 6.98 Å)", "energy_meV_per_magnetic_atom": -0.5}, {"order": "spins opposed in 2/3 of the U–U pairs at 6.95 Å and none at 6.98 Å", "energy_meV_per_magnetic_atom": -0.4}, {"order": "spins opposed in 2/3 of the U–U pairs at 6.95 Å and all at 6.98 Å", "energy_meV_per_magnetic_atom": -0.3}, {"order": "parallel spins", "energy_meV_per_magnetic_atom": 0}]}, "ground_state": {"method": "r²SCAN", "program": "dft", "energy_above_hull_meV_per_atom": 0}, "notes_on_the_results": {"notes": ["By their coarse meshes of k-points, the list's energies can be several meV off.", "The lowest orders that were compared lie within 1 meV per magnetic atom of each other, so in this method the crystal would order only below about 10 K, if at all, unless other pairs of spins couple more strongly.", "Spins are parallel out to 6.95 Å, and opposed in all of the U–U pairs at 6.98 Å and in all at 8.04 Å. The spins form alternating (001) layers, 6.6 Å apart. With its spins parallel, the net moment is 1.00 μB per formula unit, which counts the spin outside the spheres too.", "This is the lowest state found from seven collinear starts. The list's distances and energies, per U, are from rougher runs with fewer k-points, on the structure relaxed from parallel spins. With the full k-points, and relaxed only where that promised a gain, this state lies 0.5 meV per U below parallel spins. Relaxing this order promised next to no gain, so its structure is the one to which the parallel start relaxed. The list leaves out the state without moments, which lies at +661."]}}